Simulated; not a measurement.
{"formula": "Hg3(BO3)2", "space_group": "R-3c", "property": "phonon spectrum", "method": {"name": "harmonic phonons by finite displacements in r²SCAN+rVV10", "program": "The DFT code for the forces and phonopy 4.13 for the interpolation, with our own scripts for the force constants and sums", "known_error": "In our tests of r²SCAN on insulators without moments, the highest optical frequency at Γ, without any longitudinal shift, was typically 1.3% from the measured one (91 crystals) and the entropy at 298 K 1.2% (62), with nine in ten within about 6 and 4%, but one soft polar mode was 30% too low."}, "notes": ["The force constants are from frozen waves at 4 distinct wavevectors, on a superlattice that is at least 13 Å across.", "The LO–TO splitting is from Born charges and ε∞ found by perturbation theory with r²SCAN.", "The optical frequencies at Γ are without the shift of the longitudinal modes.", "The sums over the modes are given whether or not the crystal survives to each temperature, and leave out anharmonicity and thermal expansion.", "An instability between the calculated wavevectors could be missed, as could a weak one to a uniform strain.", "The Debye temperature is that of a Debye spectrum with the same mean frequency, and can lie far from the usual one, which rests on the sound waves.", "The dispersion's lines are in the reciprocal axes of the conventional cell, and run from Γ up to the wave that doubles the primitive cell. A point with * is interpolated, which is least sure for the lowest branches, and can make a real mode imaginary. At ζ = 0 the longitudinal modes have their shift for that direction.", "Wavevectors q are in the reciprocal axes of the conventional cell.", "The values leave out spin–orbit coupling.", "The remaining notes are on the crystal's structure and ground state.", "The gap in r²SCAN+rVV10 is typically 20 to 30% too narrow, by our tests."], "caution": "The crystal's structure or ground state is in some doubt; see the notes after the results.", "values": {"has_imaginary_modes": false, "highest_frequency_cm-1": 1360, "optical_frequencies_at_gamma_cm-1": [53, 53, 55, 55, 66, 67, 73, 73, 84, 85, 85, 86, 86, 86, 106, 114, 143, 165, 165, 187, 187, 188, 208, 208, 225, 231, 231, 317, 317, 317, 317, 358, 358, 377, 377, 411, 451, 466, 473, 642, 651, 651, 654, 654, 664, 688, 692, 692, 693, 693, 707, 929, 934, 951, 954, 1258, 1258, 1266, 1266, 1279, 1279, 1323, 1323], "highest_longitudinal_frequency_at_gamma_cm-1": 1360, "frequencies_at_zone_boundary_cm-1": {"q = (1/2, 0, 1/2)": [29, 29, 44, 44, 54, 54, 55, 55, 63, 63, 73, 73, 77, 77, 94, 94, 100, 100, 123, 123, 171, 171, 189, 189, 193, 193, 221, 221, 237, 237, 313, 313, 331, 331, 353, 353, 367, 367, 445, 445, 461, 461, 652, 652, 659, 659, 671, 671, 679, 679, 690, 690, 700, 700, 937, 937, 947, 947, 1258, 1258, 1269, 1269, 1293, 1293, 1338, 1338], "q = (0, 1/2, 1)": [41, 41, 42, 51, 52, 56, 57, 59, 60, 64, 68, 69, 71, 75, 91, 95, 96, 112, 119, 147, 154, 163, 164, 197, 198, 215, 218, 223, 228, 251, 290, 322, 334, 337, 347, 349, 359, 369, 440, 449, 460, 461, 640, 654, 659, 668, 671, 673, 679, 680, 688, 690, 694, 707, 940, 940, 944, 946, 1251, 1258, 1266, 1277, 1292, 1293, 1312, 1353], "q = (0, 0, 3/2)": [47, 47, 47, 47, 55, 55, 55, 55, 60, 60, 72, 72, 89, 89, 89, 89, 107, 107, 135, 135, 160, 160, 160, 160, 226, 226, 229, 229, 229, 229, 306, 306, 306, 306, 369, 369, 369, 369, 429, 429, 472, 472, 652, 652, 652, 652, 652, 652, 696, 696, 696, 696, 702, 702, 935, 935, 950, 950, 1252, 1252, 1252, 1252, 1320, 1320, 1320, 1320]}, "dispersion_cm-1": {"(ζ, 0, 0)": {"ζ = 0": [0, 0, 0, 53, 53, 55, 55, 66, 67, 73, 73, 84, 85, 85, 86, 86, 91, 106, 114, 143, 165, 165, 187, 187, 188, 208, 208, 225, 231, 235, 317, 317, 317, 317, 358, 377, 377, 392, 411, 451, 466, 473, 642, 651, 651, 655, 658, 664, 688, 692, 692, 693, 697, 707, 929, 934, 951, 954, 1258, 1266, 1266, 1267, 1279, 1323, 1323, 1360], "ζ = 3/4*": [32, 33, 41, 51, 53, 54, 55, 57, 64, 65, 68, 75, 82, 83, 90, 95, 103, 106, 119, 142, 160, 162, 168, 187, 206, 210, 220, 228, 232, 242, 296, 304, 321, 337, 353, 358, 365, 376, 428, 444, 465, 471, 640, 652, 656, 658, 658, 671, 689, 690, 692, 692, 695, 707, 934, 939, 946, 951, 1253, 1255, 1258, 1263, 1300, 1309, 1311, 1345], "ζ = 3/2": [41, 41, 42, 51, 52, 56, 57, 59, 60, 64, 68, 69, 71, 75, 91, 95, 96, 112, 119, 147, 154, 163, 164, 197, 198, 215, 218, 223, 228, 251, 290, 322, 334, 337, 347, 349, 359, 369, 440, 449, 460, 461, 640, 654, 659, 668, 671, 673, 679, 680, 688, 690, 694, 707, 940, 940, 944, 946, 1251, 1258, 1266, 1277, 1292, 1293, 1312, 1353]}, "(ζ, ζ, 0)": {"ζ = 0": [0, 0, 0, 53, 53, 55, 55, 66, 67, 73, 73, 84, 85, 85, 86, 86, 91, 106, 114, 143, 165, 165, 187, 187, 188, 208, 208, 225, 231, 235, 317, 317, 317, 317, 358, 377, 377, 392, 411, 451, 466, 473, 642, 651, 651, 655, 658, 664, 688, 692, 692, 693, 697, 707, 929, 934, 951, 954, 1258, 1266, 1266, 1267, 1279, 1323, 1323, 1360], "ζ = 1/3*": [31, 41, 44, 49, 51, 52, 56, 57, 61, 63, 70, 73, 73, 75, 96, 97, 101, 102, 122, 129, 161, 169, 174, 193, 195, 208, 210, 229, 233, 244, 308, 309, 330, 341, 347, 351, 361, 368, 449, 453, 455, 459, 641, 659, 660, 667, 669, 670, 680, 684, 687, 688, 690, 707, 938, 942, 943, 947, 1256, 1262, 1263, 1271, 1286, 1308, 1314, 1354], "ζ = 1/2": [41, 41, 42, 51, 52, 56, 57, 59, 60, 64, 68, 69, 71, 75, 91, 95, 96, 112, 119, 147, 154, 163, 164, 197, 198, 215, 218, 223, 228, 251, 290, 322, 334, 337, 347, 349, 359, 369, 440, 449, 460, 461, 640, 654, 659, 668, 671, 673, 679, 680, 688, 690, 694, 707, 940, 940, 944, 946, 1251, 1258, 1266, 1277, 1292, 1293, 1312, 1353]}, "(0, 0, ζ)": {"ζ = 0": [0, 0, 0, 53, 53, 55, 55, 66, 67, 73, 73, 84, 85, 85, 86, 86, 87, 106, 114, 165, 165, 187, 187, 188, 207, 208, 208, 225, 231, 231, 317, 317, 317, 317, 358, 358, 377, 377, 411, 451, 466, 474, 651, 651, 655, 655, 664, 666, 688, 692, 692, 693, 693, 707, 929, 935, 951, 954, 1258, 1258, 1266, 1266, 1279, 1279, 1323, 1323], "ζ = 3/4*": [20, 20, 39, 50, 50, 56, 56, 66, 66, 67, 67, 80, 86, 86, 87, 87, 97, 110, 114, 155, 155, 168, 182, 182, 212, 212, 217, 229, 235, 235, 306, 306, 312, 312, 364, 364, 376, 376, 413, 443, 469, 477, 642, 651, 651, 653, 653, 675, 694, 694, 694, 695, 695, 704, 929, 937, 949, 954, 1253, 1253, 1257, 1257, 1294, 1294, 1331, 1331], "ζ = 3/2": [47, 47, 47, 47, 55, 55, 55, 55, 60, 60, 72, 72, 89, 89, 89, 89, 107, 107, 135, 135, 160, 160, 160, 160, 226, 226, 229, 229, 229, 229, 306, 306, 306, 306, 369, 369, 369, 369, 429, 429, 472, 472, 652, 652, 652, 652, 652, 652, 696, 696, 696, 696, 702, 702, 935, 935, 950, 950, 1252, 1252, 1252, 1252, 1320, 1320, 1320, 1320]}}, "density_of_states": {"bin_width_cm-1": 100, "percent_of_modes": [25, 12, 9, 11, 6, 0, 17, 2, 0, 6, 0, 0, 8, 4]}, "mean_frequency_cm-1": 457, "mean_frequency_by_element_cm-1": {"Hg": 94, "B": 889, "O": 495}, "debye_temperature_of_the_mean_frequency_K": 877, "widest_gap_cm-1": 297, "branch_groups": [{"branches": 30, "range_cm-1": [0, 251], "kinetic_energy_percent": {"Hg": 56, "O": 41}}, {"branches": 8, "range_cm-1": [290, 392], "kinetic_energy_percent": {"O": 74, "B": 18}}, {"branches": 4, "range_cm-1": [411, 477], "kinetic_energy_percent": {"O": 87}}, {"branches": 12, "range_cm-1": [640, 707], "kinetic_energy_percent": {"O": 69, "B": 30}}, {"branches": 4, "range_cm-1": [928, 954], "kinetic_energy_percent": {"O": 100}}, {"branches": 8, "range_cm-1": [1251, 1360], "kinetic_energy_percent": {"B": 73, "O": 27}}], "zero_point_energy_meV_per_atom": 85.0, "vibrational_free_energy_meV_per_atom": {"50 K": 84, "100 K": 81, "200 K": 67, "298 K": 46, "600 K": -51, "1000 K": -230}, "vibrational_entropy_J_per_K_mol_atoms": {"50 K": 4.0, "100 K": 9.3, "200 K": 17.4, "298 K": 23.6, "600 K": 37.2, "1000 K": 48.7}, "isochoric_heat_capacity_J_per_K_mol_atoms": {"50 K": 5.7, "100 K": 9.5, "200 K": 14.0, "298 K": 17.0, "600 K": 21.6, "1000 K": 23.5}, "isochoric_specific_heat_at_298_K_J_per_g_K": 0.26, "mean_on_site_force_constant_N_per_m": {"Hg": 224, "B": 615, "O": 332}, "rms_displacement_along_one_axis_at_298_K_Å": {"Hg": 0.114, "B": 0.106, "O": 0.124}, "rms_displacement_along_one_axis_at_0_K_Å": {"Hg": 0.037, "B": 0.055, "O": 0.062}, "rms_displacement_by_axis_at_298_K_Å": {"Hg": {"c": 0.133, "perpendicular to c": 0.104}, "B": {"c": 0.12, "perpendicular to c": 0.099}, "O": {"c": 0.157, "perpendicular to c": 0.104}}}, "structure": {"cell": {"a": 8.983, "c": 12.519}, "sites": [["Hg", "18e", 0.358, 0, 0.25], ["B", "12c", 0, 0, 0.1149], ["O", "36f", 0.0768, 0.1761, 0.3855]], "relaxed_in": "r²SCAN+rVV10", "starting_structure": "a measured one from the Crystallography Open Database"}, "ground_state": {"method": "r²SCAN+rVV10", "program": "dft", "energy_above_hull_meV_per_atom": 0, "magnetic_order": "none"}, "notes_on_the_results": {"notes": ["The zone's boundary is listed only where a wave doubles the cell. The softest mode there has 84% of its kinetic energy on Hg and 14% on O, and moves the atoms mostly along c.", "The remaining notes are on the crystal's structure and ground state.", "Learned potentials relaxed some other structures of this formula and put them higher, and DFT didn't calculate them, so one may still be lower."]}, "run_times": {"this_property": ["r²SCAN+rVV10 single point (22 atoms, 4×4×4 k-mesh): 18 s on 4 vCPUs (AMD EPYC).", "r²SCAN+rVV10 single point, 52 runs: from 11 s (22 atoms, 4×4×4 k-mesh) to 32 s (44 atoms, 32 k-points) on 16 vCPUs (AMD EPYC), summing to 20 min.", "r²SCAN DFPT permittivity and Born charges with their ground state (22 atoms, 54 k-points, further k-points of its own for the field's response): 21 s on 16 vCPUs (AMD EPYC).", "phonopy, phonon spectrum and thermal properties from given force constants (22 atoms): 4 s on 4 vCPUs (AMD EPYC).", "phonopy, phonon density of states from given force constants (22 atoms): 2 s on 4 vCPUs (AMD EPYC).", "phonopy, phonon dispersion from given force constants (22 atoms): 2 s on 4 vCPUs (AMD EPYC).", "Together these used 5.5 vCPU-hours."]}}